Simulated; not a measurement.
{"formula": "ZnSnF6", "space_group": "R-3", "property": "relaxed structure and formation energy", "method": {"name": "r²SCAN", "program": "dft", "known_error": "On oxides and halides in our tests, it missed measured formation enthalpies by 0.07 eV per atom and volumes by 1% on average. Its competing phases and elements may have used any of our builds. Put on one zero, their energies agreed within 0.13 meV per atom in nine of ten, but about one magnetic run in fifty ended in another state."}, "notes": ["A learned potential took the relaxation's first steps, and DFT finished it. No distortion of lower symmetry was looked for, except any that an order of spins or orbitals brings, so the crystal may be unstable against one.", "The values with spin–orbit coupling rest on a further run, with no atom moved. All the others leave it out.", "The hull is built from a list of measured and predicted phases of these elements, in the same method. Most of those were relaxed by a learned potential and then loosely by DFT, which in a few left the potential's cell as it was.", "The formation energy is relative to hcp Zn, grey Sn and F₂ molecules.", "Our list of phases has no other structure of this formula, so none was compared.", "The gap of a halide in r²SCAN is typically 25 to 35% too narrow, by our tests."], "values": {"formation_energy_eV_per_atom": -2.689, "energy_above_hull_meV_per_atom": 0, "cohesive_energy_eV_per_atom": 3.94, "band_gap_eV": 4.65, "gap_is_direct": true, "least_direct_gap_eV": 4.65, "density_g_per_cm3": 4.66, "volume_Å3_per_atom": 13.27, "magnetic_order": "none", "formation_energy_with_spin_orbit_eV_per_atom": -2.685, "band_gap_with_spin_orbit_eV": 4.64, "least_direct_gap_with_spin_orbit_eV": 4.64, "dimensions_of_bonding": 3, "is_polar": false, "nearest_neighbours_Å": {"Sn–F": 1.97, "Zn–F": 2.02}, "neighbours": {"Zn": "6 F at 2.02 Å [ZnF₆ octahedron]", "Sn": "6 F at 1.97 Å [SnF₆ octahedron]", "F": "1 Sn at 1.97 Å and 1 Zn at 2.02 Å (Sn–F–Zn 141°)"}, "shortest_distances_of_other_pairs_Å": {"Zn–Sn": 3.77}, "lowest_mixture_of_other_formulas": [{"formula": "SnF4", "space_group": "I4/mmm", "share_of_atoms": 0.625, "formation_energy_eV_per_atom": -2.623, "structure_is_from": "the Materials Project"}, {"formula": "ZnF2", "space_group": "P4_2/mnm", "share_of_atoms": 0.375, "formation_energy_eV_per_atom": -2.591, "structure_is_from": "the Materials Project"}], "energy_above_that_mixture_meV_per_atom": -78}, "measured": ["Measured: volume 13.55 Å³/atom (diffraction)."], "structure": {"cell": {"a": 5.137, "c": 13.936}, "sites": [["Zn", "3a", 0, 0, 0], ["Sn", "3b", 0, 0, 0.5], ["F", "18f", 0.0037, 0.373, 0.2488]], "relaxed_in": "r²SCAN", "before_relaxation": {"source": "a calculated one from the Materials Project", "space_group": "R-3", "cell": {"a": 5.121, "c": 13.924}, "sites": [["Zn", "3a", 0, 0, 0], ["Sn", "3b", 0, 0, 0.5], ["F", "18f", 0.0033, 0.3682, 0.249]]}}, "notes_on_the_results": {"notes": ["Through its 6 F, Zn shares corners with 6 Sn. Through its 6 F, Sn shares corners with 6 Zn.", "The relaxed crystal is itself among the listed phases, one from the Materials Project, and the Materials Project or the COD lists a sample in its space group.", "No moments survive from a start with parallel spins.", "The band gap is direct, at Γ."]}, "run_times": {"relaxation_and_ground_state": ["r²SCAN single point, 3 runs (8 atoms): from 6 s (4×4×4 k-mesh) to 8 s (432 k-points) on 4 vCPUs (AMD EPYC), summing to 22 s.", "r²SCAN relaxation (8 atoms, 98 k-points, 6 steps): 8 s on 4 vCPUs (AMD EPYC).", "r²SCAN single point with band energies, 2 runs (8 atoms, 98 k-points): 5 s (bands at 3 k-points) and 8 s (bands at 90 k-points) on 4 vCPUs (AMD EPYC).", "r²SCAN+SOC single point with band energies (8 atoms, 4×4×4 k-mesh, bands at 8 k-points): 9 s on 4 vCPUs (AMD EPYC).", "Together these used 3.5 vCPU-minutes."]}}